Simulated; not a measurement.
{"formula": "TiAuIn", "space_group": "P6_3/mmc", "property": "optical response and colour of a metal", "method": {"name": "r²SCAN", "program": "dft", "known_error": "In our tests on 21 metals, its reflectance near 633 nm missed the measured one by 4 percentage points in the median, but by 19 to 28 in copper, TiN and AuAl₂, and in an earlier test by 38 in VN."}, "notes": ["The spectrum is that of independent particles, without local fields or spin–orbit coupling. The free electrons' damping isn't calculated, but taken as 0.1 eV. The transitions between bands are smeared by 0.1 eV, and their lifetimes, which would smooth peaks and dips, are left out.", "A reflectance is a flat surface's at normal incidence, and the colour is that of its mirror reflection in daylight. They and ε are means over polarisations. The film is free-standing and has that mean ε, and the sunlight is AM1.5G. The sphere is far smaller than the wavelength, and a value for a range is a mean over photon energy. The dip is the lowest clear local minimum from 390 to 750 nm, and its place is only rough.", "r²SCAN puts the filled d bands of Au too high, so any transitions from them begin too low, in a true metal by some tenths of an eV.", "The lowest plasmon is taken as the first energy at which ε₁ rises through zero with an ε₂ under 2, or under 5 if that zero is sharp. The strongest peak of energy loss can lie far higher. Over 8 eV ε₁ often grazes zero, so the plasmon can be many eV wide, and another zero could have counted. Its energy hasn't been tested against measurement."], "values": {"unscreened_plasma_energy_of_free_electrons_eV": 3.24, "polarisation_of_plasmon_and_onset": "none, as they are those of the mean ε", "lowest_plasmon_eV": 12.43, "interband_onset_eV": null, "reflectance_percent": {"450 nm": 44, "550 nm": 43, "633 nm": 45, "650 nm": 46}, "permittivity_at_633_nm": {"ε1": 4.3, "ε2": 15}, "dip_in_reflectance": {"wavelength_nm": 540, "reflectance_percent": 43}, "interband_ε2": {"0.5 eV": 53, "0.75 eV": 47, "1 eV": 36, "1.25 eV": 26, "1.5 eV": 20, "2 eV": 15, "3 eV": 16, "5 eV": 13}, "colour_CIELAB": {"L*": 72, "a*": 1, "b*": -1, "C*": 1}, "sunlight_absorbed_by_an_opaque_piece_percent": 47, "daylight_through_a_10_nm_film_percent": 29, "width_of_hyperbolic_range_eV": 0.0, "absorption_of_a_small_sphere_in_water_um2_per_um3": {"400 to 700 nm": 13, "700 to 1350 nm": 6.1}, "mean_interband_ε2_from_800_to_2500_nm": 36}, "structure": {"cell": {"a": 4.633, "c": 5.971}, "sites": [["Ti", "2c", "1/3", "2/3", 0.25], ["Au", "2d", "1/3", "2/3", 0.75], ["In", "2a", 0, 0, 0]], "relaxed_in": "r²SCAN", "starting_structure": "a calculated one from the Alexandria database"}, "ground_state": {"method": "r²SCAN", "program": "dft", "energy_above_hull_meV_per_atom": 83, "magnetic_order": "none"}, "notes_on_the_results": {"notes": ["The mean ε₁ first rises through zero at 0.43 eV, but with an ε₂ of 60 that is too damped to count as a plasmon. The lowest zero that is sharp, or has little loss, is the plasmon at 12.43 eV.", "Up to 8 eV, the mean ε₂ of the transitions between bands has a local peak of 54 at 0.6 eV. It is already over 1 at 0.3 eV, the lowest energy that is looked at, so no onset is given. A clear window, in which it stays under 1 just above the plasmon, is looked for only where the plasmon lies under 5 eV.", "The absorption of a small sphere of it in water has no strong, clear peak between 0.5 and 5 eV, but rises to 43 μm² per μm³ by 5 eV. The sphere's plasmon needs ε₁ near −3.5 and a small ε₂.", "From 1.33 eV to 1.89 eV, ε₁ is negative for one polarisation and positive for another, and that is the widest of several such stretches. But to count as hyperbolic it has to be larger in size than ε₂ in both, and no such range is 0.05 eV wide. Within that stretch it comes nearest at 1.60 eV, where ε is 2.2 + 17i across c and −1.8 + 22i along c.", "The remaining notes are on the crystal's structure and ground state.", "Another structure of this formula, one built by analogy with a form of ZrAuIn, in space group F-43m, lies 79 meV per atom below the crystal."]}, "run_times": {"this_property": ["r²SCAN single point with independent-particle optics (6 atoms, 800 k-points, 88 bands, k·p interpolation between the k-points): 59 s on 4 vCPUs (Intel Xeon)."]}}